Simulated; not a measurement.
{"material": "amorphous Zn₆₄Si₂₈In₈ oxide", "family": "amorphous oxide semiconductors", "design": {"base": "Zn", "second": "Si", "second_percent": 28, "third": "In", "third_percent": 8, "fourth": null, "fourth_percent": 0}, "nominal_atomic_percent": {"In": 3.45, "O": 56.9, "Si": 12.07, "Zn": 27.59}, "method": "One cell of this glass, which learned potentials quenched from the melt and DFT then relaxed. One cell's values scatter about the glass's. Springs kept the hot anions from pairing. So fast a quench leaves more disorder than a real glass has, and the composition may really crystallise or unmix. VASP then calculated the cells in r²SCAN+rVV10 at one k-point, without spin. A cell counts as relaxed if no force is over 0.15 eV/Å. A learned potential proposes how the ions follow a strain or a field, and directions in which it slides are pinned. That can leave one cell's modulus a fifth too high. The moduli are Voigt's averages, an upper bound. Neighbours are counted within 1.32 times the cation's usual distance to its three nearest anions, and their means are over the cations. The mean bond length averages each kind of bond's median. The formation energy is from the elements' crystals and molecules, whose runs had their own cutoff and k-meshes, with no correction. The electrons' responses are plain r²SCAN's. The spectrum is of independent electrons on a finer mesh, with the empty bands raised by HSE06's shift. Tauc's line is fitted where α is 30,000 to 200,000 per cm, and no gap is given where it ends well below the cells' lowest transitions. The index is at 633 nm, from ε∞ in a finite field, with that spectrum's dispersion.", "check_against_measurements": {"summary": "Against measurements on dense films and bulk glasses of oxides and oxynitrides, this method's mean error, and its root-mean-square error in a change, were: density 1% low and 5% (45 cases); Young's modulus 18% low and 21% (29 cases); index 1% high and 3% (34 cases); dielectric constant κ 3% low and 37% (76 cases); Tauc gap 13% low and 23% (31 cases, and 1 with no value). Over amorphous materials of all sorts, they were 1% high and 2% for 50 bond lengths, and 1% high and 13% for 53 coordination numbers. No formation energy or thermal conductivity was compared.", "properties": {"density": {"bar": "met", "least_change_taken_as_resolved": "12%"}, "Young's modulus": {"bar": "missed, with an error in a change of 21% (23% among films), against a bar of 11% and 64% for predicting no change", "least_change_taken_as_resolved": "26%"}, "refractive index": {"bar": "missed, with an error in a change of 4.1% among films, against a bar of 3.5% and 19% for predicting no change", "least_change_taken_as_resolved": "7%"}, "dielectric constant κ": {"bar": "missed, with an error in a change of 37% (45% among films), against a bar of 15% and 90% for predicting no change", "least_change_taken_as_resolved": "57%"}, "mean bond length": {"bar": "missed, with an error in a change of 2.7% among films, against a bar of 2% and 22% for predicting no change", "least_change_taken_as_resolved": "4%"}, "mean coordination number": {"bar": "missed, with an error in a change of 13% (15% among films), against a bar of 10% and 69% for predicting no change", "least_change_taken_as_resolved": "17%"}}}, "atoms_in_the_cell": {"In": 4, "O": 58, "Si": 12, "Zn": 28}, "density_g_per_cm3": 4.637, "youngs_modulus_gpa": 81.611, "mean_coordination": 4.295, "mean_bond_length_angstrom": 1.923, "formation_energy_ev_per_atom": -2.077, "bulk_modulus_gpa": 82.856, "shear_modulus_gpa": 30.547, "failures": [], "structure_from_the_learned_potential": {"cubic_cell_side_angstrom": 10.884, "positions_angstrom": {"In": [[6.819, 3.191, 2.21], [4.225, 4.416, 1.634], [7.881, 6.156, 7.414], [2.069, 5.95, 10.871]], "O": [[6.795, 1.023, 9.75], [7.011, 7.725, 8.687], [2.902, 3.999, 10.794], [8.073, 4.447, 5.628], [4.593, 0.173, 4.615], [5.38, 4.153, 3.447], [1.692, 4.374, 5.969], [8.863, 0.41, 2.104], [9.837, 9.902, 7.767], [2.701, 8.835, 4.218], [0.679, 10.682, 5.207], [1.525, 9.559, 8.419], [10.164, 0.774, 9.983], [7.413, 8.507, 1.526], [6.828, 1.477, 3.466], [5.046, 2.413, 1.365], [10.228, 4.16, 9.931], [6.055, 8.052, 5.675], [8.306, 2.805, 0.721], [7.57, 9.869, 4.091], [2.669, 0.941, 2.877], [3.586, 1.569, 9.764], [5.645, 10.628, 1.358], [2.444, 3.576, 2.724], [2.912, 9.266, 0.955], [1.506, 2.72, 8.873], [0.205, 6.513, 0.874], [9.931, 6.714, 9.273], [10.225, 5.542, 4.349], [2.848, 1.051, 6.722], [9.856, 8.293, 3.203], [1.688, 6.47, 3.852], [3.235, 6.236, 1.651], [5.269, 8.217, 0.18], [9.872, 8.729, 0.038], [3.748, 6.622, 5.283], [9.17, 1.004, 4.649], [7.662, 6.158, 3.795], [1.362, 7.565, 6.26], [3.056, 7.485, 9.881], [1.351, 5.728, 8.841], [0.616, 2.194, 1.374], [5.174, 8.438, 2.822], [8.707, 3.781, 3.113], [8.836, 7.611, 6.337], [4.198, 7.857, 7.503], [6.148, 5.275, 0.873], [10.719, 2.005, 6.471], [0.52, 2.116, 3.886], [3.796, 3.838, 8.277], [4.21, 9.895, 9.48], [7.173, 4.846, 8.918], [6.739, 10.477, 7.524], [5.764, 5.672, 6.633], [8.494, 6.287, 0.427], [5.837, 2.096, 7.398], [8.344, 1.859, 7.801], [9.995, 4.971, 7.413]], "Si": [[10.731, 1.172, 5.046], [8.047, 0.438, 3.579], [1.654, 2.156, 2.645], [10.687, 5.295, 8.868], [6.93, 1.116, 8.12], [5.897, 9.041, 1.5], [3.017, 3.068, 9.447], [8.744, 4.973, 4.204], [4.942, 7.096, 6.306], [9.83, 7.102, 10.867], [3.742, 8.769, 10.586], [2.37, 7.45, 4.936]], "Zn": [[8.288, 4.371, 10.484], [3.279, 8.039, 2.403], [2.299, 7.645, 8.124], [0.475, 9.394, 6.678], [0.058, 6.816, 2.875], [8.415, 1.029, 10.827], [6.113, 5.032, 4.853], [5.563, 9.029, 8.365], [0.284, 2.44, 10.345], [8.479, 8.108, 4.521], [1.913, 2.767, 6.9], [8.151, 9.064, 7.45], [4.691, 1.207, 6.19], [9.732, 2.424, 2.115], [5.646, 9.45, 4.457], [2.208, 4.602, 4.233], [9.136, 3.253, 6.727], [2.598, 10.769, 4.589], [10.833, 9.745, 9.577], [5.09, 0.992, 10.796], [5.623, 4.025, 8.084], [2.863, 0.156, 8.498], [7.196, 6.556, 1.961], [0.33, 5.735, 6.027], [10.011, 0.912, 8.019], [6.528, 6.581, 10.231], [4.768, 0.986, 2.775], [9.186, 9.35, 1.797]]}}, "structure_relaxed_by_dft": {"cubic_cell_side_angstrom": 10.838, "positions_angstrom": {"In": [[6.773, 3.181, 2.179], [4.189, 4.39, 1.618], [7.871, 6.136, 7.385], [2.052, 5.932, 10.819]], "O": [[6.758, 0.98, 9.706], [6.988, 7.705, 8.638], [2.862, 3.98, 10.747], [8.019, 4.424, 5.604], [4.587, 0.173, 4.608], [5.328, 4.13, 3.436], [1.722, 4.375, 5.957], [8.825, 0.423, 2.098], [9.777, 9.865, 7.734], [2.7, 8.811, 4.209], [0.654, 10.617, 5.181], [1.511, 9.509, 8.379], [10.126, 0.753, 9.96], [7.409, 8.467, 1.532], [6.784, 1.486, 3.454], [5.007, 2.398, 1.341], [10.198, 4.141, 9.902], [6.068, 8.012, 5.665], [8.257, 2.775, 0.702], [7.549, 9.83, 4.088], [2.665, 0.922, 2.87], [3.548, 1.561, 9.71], [5.636, 10.583, 1.36], [2.44, 3.562, 2.709], [2.896, 9.243, 0.95], [1.48, 2.709, 8.813], [0.193, 6.473, 0.864], [9.875, 6.683, 9.222], [10.183, 5.503, 4.326], [2.837, 1.033, 6.657], [9.846, 8.255, 3.207], [1.693, 6.443, 3.831], [3.218, 6.216, 1.642], [5.26, 8.179, 0.185], [9.823, 8.696, 0.042], [3.75, 6.592, 5.255], [9.119, 1.03, 4.642], [7.617, 6.145, 3.788], [1.355, 7.527, 6.234], [3.063, 7.448, 9.838], [1.349, 5.719, 8.782], [0.615, 2.181, 1.369], [5.166, 8.383, 2.823], [8.654, 3.772, 3.083], [8.847, 7.569, 6.305], [4.173, 7.851, 7.459], [6.109, 5.228, 0.873], [10.687, 2.003, 6.452], [0.531, 2.116, 3.885], [3.766, 3.844, 8.234], [4.203, 9.871, 9.444], [7.147, 4.841, 8.891], [6.691, 10.454, 7.446], [5.745, 5.647, 6.628], [8.44, 6.251, 0.425], [5.816, 2.124, 7.372], [8.321, 1.863, 7.79], [9.945, 4.936, 7.374]], "Si": [[10.685, 1.166, 5.028], [8.005, 0.451, 3.572], [1.653, 2.141, 2.637], [10.643, 5.265, 8.822], [6.9, 1.122, 8.082], [5.892, 8.998, 1.507], [2.986, 3.06, 9.395], [8.694, 4.953, 4.183], [4.935, 7.069, 6.287], [9.771, 7.071, 10.819], [3.737, 8.738, 10.542], [2.369, 7.422, 4.917]], "Zn": [[8.257, 4.335, 10.434], [3.26, 8.012, 2.398], [2.28, 7.599, 8.087], [0.435, 9.319, 6.639], [0.067, 6.763, 2.853], [8.37, 0.983, 10.794], [6.061, 4.982, 4.852], [5.547, 9.017, 8.323], [0.293, 2.415, 10.308], [8.44, 8.061, 4.492], [1.898, 2.749, 6.851], [8.103, 9.034, 7.38], [4.696, 1.219, 6.165], [9.684, 2.434, 2.088], [5.629, 9.412, 4.456], [2.256, 4.59, 4.225], [9.087, 3.225, 6.68], [2.589, 10.736, 4.618], [10.783, 9.7, 9.54], [5.049, 0.971, 10.743], [5.594, 4.034, 8.064], [2.833, 0.152, 8.449], [7.139, 6.518, 1.961], [0.331, 5.707, 5.995], [9.994, 0.913, 7.997], [6.506, 6.55, 10.183], [4.739, 0.975, 2.766], [9.184, 9.324, 1.811]]}}, "run_times": ["melt and quench on the learned potential PET-MAD-S 1.6 (with VASP's single points, to correct its pressure), 6 runs (100 to 102 atoms): 2,092 to 4,842 s each on 16 vCPUs (AMD EPYC, Intel Xeon).", "r²SCAN+rVV10 relaxation in VASP, 6 runs (100 to 102 atoms): 1,320 to 3,405 s each on 16 vCPUs (AMD EPYC).", "r²SCAN response to a field in VASP, 4 runs (100 to 102 atoms): 1,376 to 2,945 s each on 16 vCPUs (AMD EPYC, Intel Xeon).", "r²SCAN+rVV10 force constants in VASP, 4 runs (100 to 102 atoms): 1,755 to 2,437 s each on 16 vCPUs (AMD EPYC, Intel Xeon).", "r²SCAN+rVV10 elastic constants in VASP, 6 runs (100 to 102 atoms): 2,582 to 3,337 s each on 16 vCPUs (AMD EPYC, Intel Xeon).", "HSE06 levels in VASP, 4 runs (100 to 102 atoms): 263 to 408 s each on 16 vCPUs (AMD EPYC).", "r²SCAN optical spectrum in VASP, 4 runs (100 to 102 atoms): 1,386 to 1,795 s each on 16 vCPUs (AMD EPYC, Intel Xeon).", "r²SCAN response to a field in VASP (again, by damped steps, as the Born charges had missed their sum rule) (100 atoms): 5,851 s on 16 vCPUs (AMD EPYC)."]}